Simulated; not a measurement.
{"formula": "BaSr3Sn4O12", "space_group": "Pm", "property": "Mössbauer parameters", "of": {"nucleus": "119Sn"}, "method": {"name": "r²SCAN", "program": "dft", "known_error": "In our tests its isomer shifts missed 27 measured ones by 0.12 mm/s on average, and its splittings were typically a quarter off, and too large for tin(II)."}, "notes": ["The parameters are for atoms at rest. Velocities are for the γ ray of 23.87 keV. The splitting has the sign of eQVzz, for the excited level's tabulated quadrupole moment Q of −132 mb (Stone, IAEA, INDC(NDS)-0833, 2021). A site's number counts its element's sites in the structure's order.", "The isomer shift is against CaSnO₃ or SnO₂, from the density at the nucleus by a straight line that is fitted to the measured shifts of 27 sites. How well it ranks similar crystals hasn't been tested.", "Spin–orbit coupling is left out, which can move the gradients at and beside Sn. In our tests it moved some heavy elements' by next to nothing, and Bi's in Bi₂Se₃ by over half.", "Where the asymmetry is near 1, the signs and Vzz's axis say little.", "The remaining notes are on the crystal's structure and ground state.", "The gap of an oxide of Zn, Cd, In or tetravalent Sn in r²SCAN is often half the real one."], "values": {"sites": {"Sn1": {"isomer_shift_mm_per_s": 0.03, "quadrupole_splitting_mm_per_s": 0.06, "Vzz_1e21_V_per_m2": 0.58, "asymmetry": 0.99}, "Sn2": {"isomer_shift_mm_per_s": 0.04, "quadrupole_splitting_mm_per_s": -0.07, "Vzz_1e21_V_per_m2": 0.77, "asymmetry": 0.64, "Vzz_axis": "at 76° to its shortest bond (to O)"}}, "mean_isomer_shift_mm_per_s": 0.04}, "structure": {"cell": {"a": 5.768, "b": 8.126, "c": 5.757, "beta": 89.8}, "sites": [["Ba", "1a", 0.0054, 0, 0.0071], ["Sr", "1a", 0.4963, 0, 0.5182], ["Sr", "1b", -0.0022, 0.5, 0.9775], ["Sr", "1b", 0.5023, 0.5, 0.4823], ["Sn", "2c", 0.5017, 0.2524, 0.9992], ["Sn", "2c", 1.0019, 0.252, 0.4964], ["O", "1a", 0.544, 0, 0.9779], ["O", "1a", 0.9403, 0, 0.5023], ["O", "1b", 0.0625, 0.5, 0.4958], ["O", "1b", 0.4382, 0.5, 0.0192], ["O", "2c", 0.2341, 0.232, 0.7658], ["O", "2c", 0.2809, 0.2168, 0.2769], ["O", "2c", 0.7312, 0.2866, 0.7273], ["O", "2c", 0.7754, 0.2822, 0.2247]], "relaxed_in": "r²SCAN", "starting_structure": "a calculated one from the Materials Project"}, "ground_state": {"method": "r²SCAN", "program": "dft", "energy_above_hull_meV_per_atom": 10, "magnetic_order": "none"}, "notes_on_the_results": {"notes": ["At Sn1 the asymmetry is so near 1 that the quadrupole splitting and Vzz have no sign.", "By Löwdin's projections, Sn1's valence shell holds 0.74 s and 1.50 p electrons, of which the p orbital along the axis of Vzz holds 0.50 electrons, and the two across it 0.50 each on average; Sn2's valence shell holds 0.74 s and 1.50 p electrons, of which the p orbital along the axis of Vzz holds 0.50 electrons, and the two across it 0.50 each on average. These counts move charge from anions to cations, so they compare only between sites with like neighbours, and to about 0.03 electron. In our tests an imbalance of under 0.2 electron followed the gradient poorly. In a few test crystals an s electron was worth about +3.6 mm/s of shift, and a p electron −0.4."]}, "run_times": {"this_property": ["r²SCAN single point with electric field gradients (20 atoms, 150 k-points): 15 s on 16 vCPUs (AMD EPYC).", "r²SCAN single point (20 atoms, 150 k-points): 24 s on 16 vCPUs (AMD EPYC).", "Together these used 10 vCPU-minutes."]}}